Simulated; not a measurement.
{"formula": "Rb4N2Br3", "space_group": "C2/c", "property": "magnetic ground state among collinear orders", "method": {"name": "r²SCAN+rVV10", "program": "dft", "known_error": "On insulators without a U in our tests, it told rightly whether a magnet has a net moment or is an antiferromagnet in 124 of 135, missed measured ordered moments by 0.4 μB on average, and gave an order to 9 of 22 that really have none. Its competing phases and elements may have used any of our builds. Put on one zero, their energies agreed within 0.13 meV per atom in nine of ten, but about one magnetic run in fifty ended in another state."}, "notes": ["The moments are spins alone, and a site's is that within a sphere whose radius is about 0.4 of its atom's shortest bond."], "caution": "Some of these results are doubtful; see the notes after them.", "values": {"magnetic_order": "ferromagnetic", "kind_of_order_is_decided_in_this_method": false, "net_moment_μB_per_formula_unit": 1.0, "magnetisation_T": 0.037, "site_moments_μB": {"N": 0.15}, "list_of_orders": [{"order": "parallel spins", "energy_meV_per_magnetic_atom": 0}, {"order": "no moments", "energy_meV_per_magnetic_atom": 194}]}, "structure": {"cell": {"a": 16.001, "b": 9.201, "c": 8.492, "beta": 93.86}, "sites": [["Rb", "8f", 0.0489, 0.2238, 0.0077], ["Rb", "8f", 0.2185, 0.4262, 0.3043], ["N", "8f", 0.2249, 0.2879, 0.9679], ["Br", "4e", 0, 0.5056, 0.25], ["Br", "8f", 0.1322, 0.0994, 0.3816]], "relaxed_in": "r²SCAN+rVV10", "starting_structure": "a calculated one from the Alexandria database"}, "ground_state": {"method": "r²SCAN+rVV10", "program": "dft", "energy_above_hull_meV_per_atom": 51}, "notes_on_the_results": {"notes": ["By their coarse meshes of k-points, the list's energies can be several meV off.", "The magnetic order is undecided, since a rougher run with opposed spins, which are slight within the atomic spheres, ended near or below parallel spins and wasn't followed up. The values are for the lowest of the other states.", "No state is clearly lower than this one, of those found from five collinear starts. The list's distances and energies, per N, are from rougher runs with fewer k-points, on the structure relaxed from parallel spins. With the two compared states relaxed and with the full k-points, the best other state lies 189 meV per N higher. Most of the moment lies outside the spheres of the atoms that count as magnetic, so these energies aren't couplings between those atoms' spins. In the list, the state at +194 is a metal. One rougher run, whose opposed spins are slight within the atomic spheres, ended level with parallel spins, and isn't counted among the other states. So parallel spins may lead by less or not at all.", "Where a spin is spread over several atoms, as here, the gap in r²SCAN+rVV10 was typically about half of HSE06's in our tests."]}}